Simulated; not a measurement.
{"series": "On fluorinated monoclinic HfO₂(-111), with 18.3 F per nm², one Hf atom takes one SCH₃ after another", "what_changes": "their number", "about": "These values are gathered from the members' own records, and the series may have further members that aren't given here. A pair of members is compared in the methods that have both. The methods disagree on it if two put it in opposite orders, each by more than any stated margin, and it's otherwise too close to tell if one is within that margin. Signs are counted likewise. A percentage is null where the mean size is within the margin. Agreement between methods doesn't show that they're right.", "quantities": [{"quantity": "the energy to take up the last ligand from its acid, in eV", "methods_and_checks": ["A model of a step in thermal atomic layer etching. Materials and reagents are varied systematically, so this pair needn't be a known or workable etch. Each value is the energy of its equation's right side less the left, so a large positive one is a very unfavourable step. What isn't in square brackets is a gas. Each gas is the one written molecule, though some would condense or form dimers, as those of Al and Ga do strongly. Plane-wave PAW DFT, with no zero-point terms. Learned potentials proposed the structures, r²SCAN+rVV10 converged them, and any other method is a single point on those. RPBE has no dispersion term, so can put a state that dispersion binds, as it does a large adsorbed molecule, far too high. This sort missed our check against the temperatures at which chlorosilanes and TiCl₄ begin to etch fluoride powders, which tests only an order. Over 17 cases, the energy of an atom's whole removal from one flat face in r²SCAN+rVV10 put 28 of 38 like pairs (74%) in the measured order, where the mark was 75% and chance gives 50%. Those cases rest on seven slabs, and no other ligand or sort of surface was tested. With two or more ligands on the atom, one search alone can miss a far lower form. "], "members": [{"member": "1", "note": "[surface] + CH₃SH → [Hf with 1 SCH₃] + HF. It starts from a rebuilt surface, 1.19 eV below the prepared one in r²SCAN+rVV10, in which the Hf atom has already come out onto the surface, 6.3 Å from its site, and has 6 F as neighbours. An O and an F have also traded sites 8 Å from that atom, which gives 0.2 eV of that gain. With 1 SCH₃, 1 of the surface's own O has changed site. That state's energy includes this, on which the methods can differ much. With 1 SCH₃, the Hf atom has moved 6.5 Å from its place in the rebuilt surface. The whole face can rebuild to a lower form. Its own record lists a doubt.", "r²SCAN+rVV10": 0.5, "HSE06-D3(BJ)": 0.36, "rev-vdW-DF2": 0.7, "RPBE": 1.84, "ωB97M-V": 0.49}, {"member": "2", "note": "[Hf with 1 SCH₃] + CH₃SH → [Hf with 2 SCH₃] + HF. It starts from a rebuilt surface, 1.19 eV below the prepared one in r²SCAN+rVV10, in which the Hf atom has already come out onto the surface, 6.3 Å from its site, and has 6 F as neighbours. An O and an F have also traded sites 8 Å from that atom, which gives 0.2 eV of that gain. With 1 SCH₃, 1 of the surface's own O has changed site. That state's energy includes this, on which the methods can differ much. With 1 SCH₃, the Hf atom has moved 6.5 Å from its place in the rebuilt surface. With 2 SCH₃, 1 of the surface's own O has changed site. That state's energy includes this, on which the methods can differ much. With 2 SCH₃, the Hf atom has moved 6.5 Å from its place in the rebuilt surface. The whole face can rebuild to a lower form. Its own record lists a doubt.", "r²SCAN+rVV10": 0.56, "HSE06-D3(BJ)": 0.33, "rev-vdW-DF2": 0.52, "RPBE": 0.93}, {"member": "3", "note": "[Hf with 2 SCH₃] + CH₃SH → [Hf with 3 SCH₃] + HF. It starts from a rebuilt surface, 1.19 eV below the prepared one in r²SCAN+rVV10, in which the Hf atom has already come out onto the surface, 6.3 Å from its site, and has 6 F as neighbours. An O and an F have also traded sites 8 Å from that atom, which gives 0.2 eV of that gain. With 2 SCH₃, 1 of the surface's own O has changed site. That state's energy includes this, on which the methods can differ much. With 2 SCH₃, the Hf atom has moved 6.5 Å from its place in the rebuilt surface. With 3 SCH₃, 1 of the surface's own O has changed site. That state's energy includes this, on which the methods can differ much. With 3 SCH₃, the Hf atom has moved 6.3 Å from its place in the rebuilt surface. The whole face can rebuild to a lower form. Its own record lists a doubt.", "r²SCAN+rVV10": 0.75, "HSE06-D3(BJ)": 0.59, "rev-vdW-DF2": 0.81, "ωB97M-V": 0.69}, {"member": "4", "note": "[Hf with 3 SCH₃] + CH₃SH → [Hf with 4 SCH₃] + HF. It starts from a rebuilt surface, 1.19 eV below the prepared one in r²SCAN+rVV10, in which the Hf atom has already come out onto the surface, 6.3 Å from its site, and has 6 F as neighbours. An O and an F have also traded sites 8 Å from that atom, which gives 0.2 eV of that gain. With 3 SCH₃, 1 of the surface's own O has changed site. That state's energy includes this, on which the methods can differ much. With 3 SCH₃, the Hf atom has moved 6.3 Å from its place in the rebuilt surface. With 4 SCH₃, 1 of the surface's own O has changed site. That state's energy includes this, on which the methods can differ much. With 4 SCH₃, the Hf atom has moved 6.4 Å from its place in the rebuilt surface. The whole face can rebuild to a lower form. Its own record lists a doubt.", "r²SCAN+rVV10": 0.87, "HSE06-D3(BJ)": 0.68, "rev-vdW-DF2": 0.76, "ωB97M-V": 0.94}]}, {"quantity": "the energy for the atom to leave with its ligands, in eV", "methods_and_checks": ["A model of a step in thermal atomic layer etching. Materials and reagents are varied systematically, so this pair needn't be a known or workable etch. Each value is the energy of its equation's right side less the left, so a large positive one is a very unfavourable step. What isn't in square brackets is a gas. Each gas is the one written molecule, though some would condense or form dimers, as those of Al and Ga do strongly. Plane-wave PAW DFT, with no zero-point terms. Learned potentials proposed the structures, r²SCAN+rVV10 converged them, and any other method is a single point on those. RPBE has no dispersion term, so can put a state that dispersion binds, as it does a large adsorbed molecule, far too high. This sort missed our check against the temperatures at which chlorosilanes and TiCl₄ begin to etch fluoride powders, which tests only an order. Over 17 cases, the energy of an atom's whole removal from one flat face in r²SCAN+rVV10 put 28 of 38 like pairs (74%) in the measured order, where the mark was 75% and chance gives 50%. Those cases rest on seven slabs, and no other ligand or sort of surface was tested. With two or more ligands on the atom, one search alone can miss a far lower form. "], "members": [{"member": "1", "note": "[Hf with 1 SCH₃] → [vacancy] + HfF₃(SCH₃). It starts from a rebuilt surface, 1.19 eV below the prepared one in r²SCAN+rVV10, in which the Hf atom has already come out onto the surface, 6.3 Å from its site, and has 6 F as neighbours. An O and an F have also traded sites 8 Å from that atom, which gives 0.2 eV of that gain. With 1 SCH₃, 1 of the surface's own O has changed site. That state's energy includes this, on which the methods can differ much. With 1 SCH₃, the Hf atom has moved 6.5 Å from its place in the rebuilt surface. The whole face can rebuild to a lower form. Its own record lists a doubt.", "r²SCAN+rVV10": 3.19, "HSE06-D3(BJ)": 3.09, "rev-vdW-DF2": 2.42, "RPBE": 0.18, "ωB97M-V": 3.33}, {"member": "2", "note": "[Hf with 2 SCH₃] → [vacancy] + HfF₂(SCH₃)₂. It starts from a rebuilt surface, 1.19 eV below the prepared one in r²SCAN+rVV10, in which the Hf atom has already come out onto the surface, 6.3 Å from its site, and has 6 F as neighbours. An O and an F have also traded sites 8 Å from that atom, which gives 0.2 eV of that gain. With 2 SCH₃, 1 of the surface's own O has changed site. That state's energy includes this, on which the methods can differ much. With 2 SCH₃, the Hf atom has moved 6.5 Å from its place in the rebuilt surface. The whole face can rebuild to a lower form. Its own record lists a doubt.", "r²SCAN+rVV10": 3.55, "HSE06-D3(BJ)": 3.58, "rev-vdW-DF2": 2.81, "RPBE": 0.24, "ωB97M-V": 3.69}, {"member": "3", "note": "[Hf with 3 SCH₃] → [vacancy] + HfF(SCH₃)₃. It starts from a rebuilt surface, 1.19 eV below the prepared one in r²SCAN+rVV10, in which the Hf atom has already come out onto the surface, 6.3 Å from its site, and has 6 F as neighbours. An O and an F have also traded sites 8 Å from that atom, which gives 0.2 eV of that gain. With 3 SCH₃, 1 of the surface's own O has changed site. That state's energy includes this, on which the methods can differ much. With 3 SCH₃, the Hf atom has moved 6.3 Å from its place in the rebuilt surface. The whole face can rebuild to a lower form. Its own record lists a doubt.", "r²SCAN+rVV10": 3.68, "HSE06-D3(BJ)": 3.77, "rev-vdW-DF2": 2.86, "RPBE": -0.4, "ωB97M-V": 3.92}, {"member": "4", "note": "[Hf with 4 SCH₃] → [vacancy] + Hf(SCH₃)₄. It starts from a rebuilt surface, 1.19 eV below the prepared one in r²SCAN+rVV10, in which the Hf atom has already come out onto the surface, 6.3 Å from its site, and has 6 F as neighbours. An O and an F have also traded sites 8 Å from that atom, which gives 0.2 eV of that gain. With 4 SCH₃, 1 of the surface's own O has changed site. That state's energy includes this, on which the methods can differ much. With 4 SCH₃, the Hf atom has moved 6.4 Å from its place in the rebuilt surface. The whole face can rebuild to a lower form. Its own record lists a doubt.", "r²SCAN+rVV10": 3.72, "HSE06-D3(BJ)": 3.87, "rev-vdW-DF2": 2.98, "RPBE": 0.03, "ωB97M-V": 3.9}], "agreement": {"margin": 0.03, "all methods but RPBE": {"on_each_member's_sign": {"agree": 4, "disagree": 0}, "on_each_pair's_order": {"agree": 5, "disagree": 0, "too_close_to_tell": 1}}, "all methods": {"on_each_member's_sign": {"agree": 2, "disagree": 1, "too_close_to_tell": 1}, "on_each_pair's_order": {"agree": 1, "disagree": 4, "too_close_to_tell": 1}}, "HSE06-D3(BJ) against r²SCAN+rVV10": {"on_each_member's_sign": {"agree": 4, "disagree": 0}, "on_each_pair's_order": {"agree": 6, "disagree": 0}, "mean_difference": 0.0425, "mean_absolute_difference_as_percent_of_the_mean_size": 2.6, "mean_absolute_difference_in_changes_between_members_as_percent_of_their_mean_size": 47.1}, "rev-vdW-DF2 against r²SCAN+rVV10": {"on_each_member's_sign": {"agree": 4, "disagree": 0}, "on_each_pair's_order": {"agree": 6, "disagree": 0}, "mean_difference": -0.768, "mean_absolute_difference_as_percent_of_the_mean_size": 21.7, "mean_absolute_difference_in_changes_between_members_as_percent_of_their_mean_size": 15.7}, "ωB97M-V against r²SCAN+rVV10": {"on_each_member's_sign": {"agree": 4, "disagree": 0}, "on_each_pair's_order": {"agree": 5, "disagree": 0, "too_close_to_tell": 1}, "mean_difference": 0.175, "mean_absolute_difference_as_percent_of_the_mean_size": 5.0, "mean_absolute_difference_in_changes_between_members_as_percent_of_their_mean_size": 19.8}, "RPBE against r²SCAN+rVV10": {"on_each_member's_sign": {"agree": 2, "disagree": 1, "too_close_to_tell": 1}, "on_each_pair's_order": {"agree": 2, "disagree": 4}, "mean_difference": -3.52, "mean_absolute_difference_as_percent_of_the_mean_size": 99.6, "mean_absolute_difference_in_changes_between_members_as_percent_of_their_mean_size": 208.7}}}, {"quantity": "the energy of the whole removal from this site, in eV", "methods_and_checks": ["A model of a step in thermal atomic layer etching. Materials and reagents are varied systematically, so this pair needn't be a known or workable etch. Each value is the energy of its equation's right side less the left, so a large positive one is a very unfavourable step. What isn't in square brackets is a gas. Each gas is the one written molecule, though some would condense or form dimers, as those of Al and Ga do strongly. Plane-wave PAW DFT, with no zero-point terms. Learned potentials proposed the structures, r²SCAN+rVV10 converged them, and any other method is a single point on those. RPBE has no dispersion term, so can put a state that dispersion binds, as it does a large adsorbed molecule, far too high. This sort missed our check against the temperatures at which chlorosilanes and TiCl₄ begin to etch fluoride powders, which tests only an order. Over 17 cases, the energy of an atom's whole removal from one flat face in r²SCAN+rVV10 put 28 of 38 like pairs (74%) in the measured order, where the mark was 75% and chance gives 50%. Those cases rest on seven slabs, and no other ligand or sort of surface was tested. With two or more ligands on the atom, one search alone can miss a far lower form. "], "members": [{"member": "1", "note": "[surface] + CH₃SH → [vacancy] + HfF₃(SCH₃) + HF. It starts from a rebuilt surface, 1.19 eV below the prepared one in r²SCAN+rVV10, in which the Hf atom has already come out onto the surface, 6.3 Å from its site, and has 6 F as neighbours. An O and an F have also traded sites 8 Å from that atom, which gives 0.2 eV of that gain. The whole face can rebuild to a lower form. Its own record lists a doubt.", "r²SCAN+rVV10": 3.7, "HSE06-D3(BJ)": 3.45, "rev-vdW-DF2": 3.12, "RPBE": 2.02, "ωB97M-V": 3.81}, {"member": "2", "note": "[surface] + 2 CH₃SH → [vacancy] + HfF₂(SCH₃)₂ + 2 HF. It starts from a rebuilt surface, 1.19 eV below the prepared one in r²SCAN+rVV10, in which the Hf atom has already come out onto the surface, 6.3 Å from its site, and has 6 F as neighbours. An O and an F have also traded sites 8 Å from that atom, which gives 0.2 eV of that gain. The whole face can rebuild to a lower form. Its own record lists a doubt.", "r²SCAN+rVV10": 4.61, "HSE06-D3(BJ)": 4.27, "rev-vdW-DF2": 4.03, "RPBE": 3.01, "ωB97M-V": 4.74}, {"member": "3", "note": "[surface] + 3 CH₃SH → [vacancy] + HfF(SCH₃)₃ + 3 HF. It starts from a rebuilt surface, 1.19 eV below the prepared one in r²SCAN+rVV10, in which the Hf atom has already come out onto the surface, 6.3 Å from its site, and has 6 F as neighbours. An O and an F have also traded sites 8 Å from that atom, which gives 0.2 eV of that gain. The whole face can rebuild to a lower form. Its own record lists a doubt.", "r²SCAN+rVV10": 5.49, "HSE06-D3(BJ)": 5.05, "rev-vdW-DF2": 4.9, "RPBE": 4.0, "ωB97M-V": 5.66}, {"member": "4", "note": "[surface] + 4 CH₃SH → [vacancy] + Hf(SCH₃)₄ + 4 HF. It starts from a rebuilt surface, 1.19 eV below the prepared one in r²SCAN+rVV10, in which the Hf atom has already come out onto the surface, 6.3 Å from its site, and has 6 F as neighbours. An O and an F have also traded sites 8 Å from that atom, which gives 0.2 eV of that gain. The whole face can rebuild to a lower form. Its own record lists a doubt.", "r²SCAN+rVV10": 6.4, "HSE06-D3(BJ)": 5.83, "rev-vdW-DF2": 5.77, "RPBE": 5.0, "ωB97M-V": 6.57}], "agreement": {"margin": 0.03, "all methods but RPBE": {"on_each_member's_sign": {"agree": 4, "disagree": 0}, "on_each_pair's_order": {"agree": 6, "disagree": 0}}, "all methods": {"on_each_member's_sign": {"agree": 4, "disagree": 0}, "on_each_pair's_order": {"agree": 6, "disagree": 0}}, "HSE06-D3(BJ) against r²SCAN+rVV10": {"on_each_member's_sign": {"agree": 4, "disagree": 0}, "on_each_pair's_order": {"agree": 6, "disagree": 0}, "mean_difference": -0.4, "mean_absolute_difference_as_percent_of_the_mean_size": 7.9, "mean_absolute_difference_in_changes_between_members_as_percent_of_their_mean_size": 11.8}, "rev-vdW-DF2 against r²SCAN+rVV10": {"on_each_member's_sign": {"agree": 4, "disagree": 0}, "on_each_pair's_order": {"agree": 6, "disagree": 0}, "mean_difference": -0.595, "mean_absolute_difference_as_percent_of_the_mean_size": 11.8, "mean_absolute_difference_in_changes_between_members_as_percent_of_their_mean_size": 1.8}, "ωB97M-V against r²SCAN+rVV10": {"on_each_member's_sign": {"agree": 4, "disagree": 0}, "on_each_pair's_order": {"agree": 6, "disagree": 0}, "mean_difference": 0.145, "mean_absolute_difference_as_percent_of_the_mean_size": 2.9, "mean_absolute_difference_in_changes_between_members_as_percent_of_their_mean_size": 2.4}, "RPBE against r²SCAN+rVV10": {"on_each_member's_sign": {"agree": 4, "disagree": 0}, "on_each_pair's_order": {"agree": 6, "disagree": 0}, "mean_difference": -1.54, "mean_absolute_difference_as_percent_of_the_mean_size": 30.5, "mean_absolute_difference_in_changes_between_members_as_percent_of_their_mean_size": 10.6}}}]}